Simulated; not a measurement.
{"material": "Ru(0001) on MgWO₄(−111) (wolframite structure)", "family": "metal films on oxides and halides", "design": {"metal": "Ru(0001)", "substrate": "MgWO4(-111)"}, "interface": "Ru(0001) on MgWO₄(−111) (wolframite structure)", "metal_structure": "hcp", "model": "A clean film on a clean face, at 0 K. It is strained to a common cell with at least six of its atoms to a layer, and never to a smaller one or a multiple of that, even where the two lattices match, so it usually meets the face at many different sites. The work of adhesion is the work to part them, or twice the metal's surface energy if that is less. The contact angle follows from it by the Young–Dupré equation.", "method": "r²SCAN+rVV10 with PAW at 450 eV, in the DFT code. The learned potential PET-MAD searched for the face's reconstruction and the film's placing, and DFT relaxed the lowest that it found, with the ceramic's lower half held and the film's outer layers rigid. There is no dipole correction. Each material's crystal and surface energy, and an insulator's band edges, were calculated once beforehand, and aren't among this design's timed runs.", "check_against_measurements": {"summary": "The work of adhesion was compared with published wetting, mostly read at second hand (Harding 1970, Ogino 1973, Li 1992, Gladkikh 2015, and others). Nearly all is of liquid drops, whose works were divided by 0.78, the median ratio of the liquids' measured tensions to the calculated surface energies. On 46 pairs, changes were 0.73 J/m² off, against 0.84 for predicting none, but changes of substrate alone were no better than predicting none, and Fe, Co and Ni on silica came out about 1 J/m² too low. So the least change is supported only for a change of metal. A single contact angle, fitted to all pairs, does better, at 0.60. Pairs that reacted in the laboratory were left out, though some are allowed here, such as Ti on MgO. The angle was not scored, and the height and the barrier are unchecked. Three pairs that were found later, on Y₂O₃ and BaTiO₃, were missed by 0.4 to 0.6 J/m², and leave those figures nearly as they are. Only 16 of the listed crystals were compared, so the rest are unchecked, as are films of Sb, Bi and compounds.", "properties": {"work of adhesion": {"bar": "missed, with an error in a change of 0.73 J/m² where at most 0.45 was allowed, and 73% of signs right where 80% were needed", "least_change_taken_as_resolved": "0.8 J/m²"}}, "failed": {"a work of adhesion's change between two substrates": "an error in a change of 0.68 J/m², against a bar of 0.45 and 0.60 for predicting no change"}}, "known_limit": "The work to part is the strained film's, while the metal's surface energy is the unstrained one. The contact angle, the cap on the work of adhesion and any interface energy therefore mix the two, and may be biased where the strain changes the film's area by over 5%, as it does in this cell. The size of that bias wasn't calculated.", "warnings": ["A barrier below about 1 eV may be no barrier at all, since r²SCAN's Fermi level stops near its own conduction edge, which lies up to 0.8 eV below HSE06's.", "There is no Hubbard U, and no spin unless the metal is a magnet, so electrons that pass to the oxide's cations are poorly described."], "work_of_adhesion_J_per_m2": 1.4, "work_to_part_J_per_m2": 1.4, "work_to_part_before_sides_relax_J_per_m2": 2.32, "work_to_part_by_PET_MAD_J_per_m2": 0.73, "given_back_as_sides_relax_J_per_m2": {"film": 0.1, "ceramic": 0.82}, "contact_angle_degrees": 125, "metal_surface_energy_J_per_m2": 3.24, "ceramic_surface_energy_mean_of_both_faces_J_per_m2": 1.1, "first_layer_above_highest_ceramic_atom_angstrom": 1.73, "first_layer_to_nearest_ceramic_atom": {"Ru–O": {"least_angstrom": 1.99, "mean_angstrom": 2.48, "film_atoms": 20, "film_atoms_near_the_least": 10, "near_means_within_angstrom": 0.35}, "Ru–Mg": {"least_angstrom": 2.94, "mean_angstrom": 3.47, "film_atoms": 20, "film_atoms_near_the_least": 8, "near_means_within_angstrom": 0.35}, "Ru–W": {"least_angstrom": 2.6, "mean_angstrom": 3.44, "film_atoms": 20, "film_atoms_near_the_least": 4, "near_means_within_angstrom": 0.35}}, "in_the_top_angstrom_of_a_cell_of_the_bare_face": "5 O and 1 Mg", "area_angstrom2": 133.7, "film_principal_strains": [0.0434, 0.018], "angle_as_laid_between_film_shortest_in_plane_bond_and_face_shortest_repeat_degrees": 13.7, "k_mesh": [4, 2, 1], "electron_barrier_with_HSE06_edges_eV": 0.99, "ceramic_HSE06_gap_on_its_mesh_eV": 4.88, "barrier_range_over_the_middle_atoms_eV": 0.91, "barrier_definition": "The bulk's HSE06 conduction edge, lined up on the electrostatic potential at the slab's middle atoms, less the slab's r²SCAN+rVV10 Fermi level. The range is the span of those atoms' line-ups. That span is between single sites of a thin, relaxed slab, and isn't the mean's error. In 173 test designs the innermost atoms alone moved the mean by at most about 0.25 eV.", "bulk_HSE06_and_r2SCAN_edges_seconds_on_16_CPUs": 31, "crystals": ["MgWO₄ is indexed in P2/c, with a = 4.668 Å, b = 5.663 Å, c = 4.911 Å, β = 90.5°, as DFT relaxed it. It started from the Crystallography Open Database's entry 9013903, which PET-MAD relaxed first."], "structure_relaxed_by_PET_MAD": {"cell_angstrom": [[3.202, 6.604, 0.0], [-17.041, 6.604, 0.0], [0.0, 0.0, 27.111]], "elements": ["O", "O", "O", "O", "O", "O", "O", "O", "O", "Mg", "Mg", "Mg", "W", "W", "W", "O", "O", "O", "O", "O", "O", "W", "W", "W", "Mg", "Mg", "Mg", "O", "O", "O", "O", "O", "O", "O", "O", "O", "O", "O", "O", "O", "O", "O", "O", "O", "O", "Mg", "Mg", "Mg", "W", "W", "W", "O", "O", "O", "O", "O", "O", "W", "W", "W", "Mg", "Mg", "Mg", "O", "O", "O", "O", "O", "O", "O", "O", "O", "O", "O", "O", "O", "O", "O", "O", "O", "O", "Mg", "Mg", "Mg", "W", "W", "W", "O", "O", "O", "O", "O", "O", "W", "W", "W", "Mg", "Mg", "Mg", "O", "O", "O", "O", "O", "O", "O", "O", "O", "Ru", "Ru", "Ru", "Ru", "Ru", "Ru", "Ru", "Ru", "Ru", "Ru", "Ru", "Ru", "Ru", "Ru", "Ru", "Ru", "Ru", "Ru", "Ru", "Ru", "Ru", "Ru", "Ru", "Ru", "Ru", "Ru", "Ru", "Ru", "Ru", "Ru", "Ru", "Ru", "Ru", "Ru", "Ru", "Ru", "Ru", "Ru", "Ru", "Ru", "Ru", "Ru", "Ru", "Ru", "Ru", "Ru", "Ru", "Ru", "Ru", "Ru", "Ru", "Ru", "Ru", "Ru", "Ru", "Ru", "Ru", "Ru", "Ru", "Ru", "Ru", "Ru", "Ru", "Ru", "Ru", "Ru", "Ru", "Ru", "Ru", "Ru", "Ru", "Ru", "Ru", "Ru", "Ru", "Ru", "Ru", "Ru", "Ru", "Ru"], "positions_angstrom": [[-4.333, 5.964, 5.558], [2.415, 5.964, 5.558], [-11.081, 5.964, 5.558], [-8.524, 5.843, 5.5], [-1.776, 5.843, 5.5], [-12.07, 12.447, 5.5], [-6.114, 7.992, 5.835], [-2.568, 1.388, 5.835], [-12.862, 7.992, 5.835], [-8.046, 7.885, 6.33], [-1.298, 7.885, 6.33], [-14.794, 7.885, 6.33], [-9.561, 4.795, 6.505], [-2.814, 4.795, 6.505], [-13.107, 11.399, 6.505], [-3.288, 8.4, 6.384], [0.258, 1.796, 6.384], [-10.036, 8.4, 6.384], [-7.716, 10.109, 6.311], [-4.17, 3.505, 6.311], [-14.464, 10.109, 6.311], [-4.747, 7.306, 6.677], [-1.201, 0.702, 6.677], [-11.494, 7.306, 6.677], [-6.141, 3.83, 6.902], [0.606, 3.83, 6.902], [-9.687, 10.434, 6.902], [-8.216, 3.82, 7.237], [-1.468, 3.82, 7.237], [-11.762, 10.424, 7.237], [-6.013, 5.784, 7.54], [0.734, 5.784, 7.54], [-12.761, 5.784, 7.54], [-10.007, 5.909, 7.842], [-3.259, 5.909, 7.842], [-13.553, 12.513, 7.842], [-7.768, 7.702, 8.379], [-1.02, 7.702, 8.379], [-14.516, 7.702, 8.379], [-5.078, 7.808, 8.526], [-1.533, 1.204, 8.526], [-11.826, 7.808, 8.526], [-5.964, 3.157, 8.833], [0.784, 3.157, 8.833], [-9.509, 9.761, 8.833], [-7.978, 3.1, 9.286], [-1.23, 3.1, 9.286], [-11.524, 9.704, 9.286], [-6.377, 6.345, 9.321], [0.371, 6.345, 9.321], [-13.125, 6.345, 9.321], [-6.79, 10.131, 9.45], [-3.245, 3.527, 9.45], [-13.538, 10.131, 9.45], [-7.736, 5.211, 9.581], [-0.989, 5.211, 9.581], [-11.282, 11.815, 9.581], [-8.142, 8.993, 9.704], [-4.587, 2.387, 9.689], [-14.888, 8.995, 9.708], [-9.78, 5.578, 9.805], [-3.029, 5.591, 9.839], [-13.298, 12.191, 9.842], [-5.07, 5.585, 10.303], [1.711, 5.585, 10.245], [-11.814, 5.555, 10.273], [-9.58, 7.501, 10.412], [-2.837, 7.524, 10.472], [-16.28, 7.511, 10.492], [-6.844, 7.63, 10.658], [-0.108, 7.637, 10.645], [-13.598, 7.62, 10.657], [-4.565, 9.527, 11.323], [-0.971, 2.87, 11.354], [-11.245, 9.469, 11.319], [-8.527, 9.495, 11.478], [-5.019, 2.932, 11.441], [-15.337, 9.565, 11.457], [-9.596, 4.977, 11.87], [-2.92, 4.996, 11.946], [-13.108, 11.554, 11.958], [-4.947, 4.84, 12.259], [1.842, 4.864, 12.205], [-11.699, 4.807, 12.205], [-3.228, 8.094, 12.192], [0.266, 1.501, 12.185], [-10.107, 8.017, 12.114], [-6.866, 5.426, 12.817], [-0.162, 5.254, 12.486], [-10.392, 11.858, 12.908], [-4.67, 7.106, 12.701], [2.121, 6.954, 12.549], [-11.443, 6.896, 12.609], [-8.242, 4.144, 12.708], [-1.592, 4.085, 12.78], [-11.906, 10.595, 12.922], [-6.724, 7.506, 12.656], [0.059, 7.352, 12.626], [-13.479, 7.285, 12.636], [-8.746, 7.351, 13.135], [-1.923, 7.326, 13.164], [-15.396, 7.486, 13.209], [-6.173, 9.369, 13.503], [-2.742, 2.602, 13.275], [-13.026, 9.112, 13.241], [-6.547, 2.957, 13.386], [0.039, 2.838, 13.592], [-10.292, 9.359, 13.45], [-13.661, 12.258, 15.306], [-14.323, 14.991, 15.402], [-16.995, 15.621, 15.286], [-19.825, 16.278, 15.341], [-22.59, 16.971, 15.223], [-25.216, 17.63, 15.397], [-27.945, 18.326, 15.125], [-12.451, 16.917, 15.308], [-15.159, 17.624, 15.353], [-17.808, 18.241, 15.344], [-20.534, 18.882, 15.258], [-23.203, 19.627, 15.262], [-25.924, 20.174, 15.344], [-11.699, 14.259, 15.303], [-16.259, 12.908, 15.349], [-15.831, 20.229, 15.281], [-18.571, 20.785, 15.333], [-21.237, 21.567, 15.361], [-23.97, 22.272, 15.402], [-26.806, 22.883, 15.19], [-12.043, 12.718, 17.319], [-12.772, 15.372, 17.384], [-15.551, 16.035, 17.379], [-18.224, 16.68, 17.34], [-20.976, 17.371, 17.331], [-23.628, 18.057, 17.332], [-26.412, 18.684, 17.373], [-10.842, 17.352, 17.315], [-13.538, 18.02, 17.38], [-16.26, 18.709, 17.366], [-19.003, 19.316, 17.35], [-21.693, 19.987, 17.327], [-24.392, 20.663, 17.359], [-27.134, 21.315, 17.337], [-14.779, 13.384, 17.37], [-17.495, 14.055, 17.326], [-20.198, 14.713, 17.34], [-22.914, 15.369, 17.369], [-22.424, 22.643, 17.401], [-25.193, 23.345, 17.319], [-13.612, 12.297, 19.483], [-14.356, 14.939, 19.483], [-17.072, 15.599, 19.483], [-19.789, 16.26, 19.483], [-22.505, 16.92, 19.483], [-25.221, 17.58, 19.483], [-27.938, 18.241, 19.483], [-12.383, 16.92, 19.483], [-15.1, 17.58, 19.483], [-17.816, 18.241, 19.483], [-20.532, 18.901, 19.483], [-23.248, 19.562, 19.483], [-25.965, 20.222, 19.483], [-11.64, 14.278, 19.483], [-16.329, 12.958, 19.483], [-15.843, 20.222, 19.483], [-18.559, 20.882, 19.483], [-21.276, 21.543, 19.483], [-23.992, 22.203, 19.483], [-26.708, 22.864, 19.483], [-12.05, 12.738, 21.611], [-12.793, 15.379, 21.611], [-15.509, 16.04, 21.611], [-18.226, 16.7, 21.611], [-20.942, 17.36, 21.611], [-23.658, 18.021, 21.611], [-26.375, 18.681, 21.611], [-10.82, 17.36, 21.611], [-13.537, 18.021, 21.611], [-16.253, 18.681, 21.611], [-18.969, 19.342, 21.611], [-21.686, 20.002, 21.611], [-24.402, 20.662, 21.611], [-27.118, 21.323, 21.611], [-14.766, 13.398, 21.611], [-17.482, 14.058, 21.611], [-20.198, 14.719, 21.611], [-22.915, 15.379, 21.611], [-22.429, 22.644, 21.611], [-25.145, 23.304, 21.611]]}, "structure_relaxed_by_DFT": {"cell_angstrom": [[3.202, 6.604, 0.0], [-17.041, 6.604, 0.0], [0.0, 0.0, 27.111]], "elements": ["O", "O", "O", "O", "O", "O", "O", "O", "O", "Mg", "Mg", "Mg", "W", "W", "W", "O", "O", "O", "O", "O", "O", "W", "W", "W", "Mg", "Mg", "Mg", "O", "O", "O", "O", "O", "O", "O", "O", "O", "O", "O", "O", "O", "O", "O", "O", "O", "O", "Mg", "Mg", "Mg", "W", "W", "W", "O", "O", "O", "O", "O", "O", "W", "W", "W", "Mg", "Mg", "Mg", "O", "O", "O", "O", "O", "O", "O", "O", "O", "O", "O", "O", "O", "O", "O", "O", "O", "O", "Mg", "Mg", "Mg", "W", "W", "W", "O", "O", "O", "O", "O", "O", "W", "W", "W", "Mg", "Mg", "Mg", "O", "O", "O", "O", "O", "O", "O", "O", "O", "Ru", "Ru", "Ru", "Ru", "Ru", "Ru", "Ru", "Ru", "Ru", "Ru", "Ru", "Ru", "Ru", "Ru", "Ru", "Ru", "Ru", "Ru", "Ru", "Ru", "Ru", "Ru", "Ru", "Ru", "Ru", "Ru", "Ru", "Ru", "Ru", "Ru", "Ru", "Ru", "Ru", "Ru", "Ru", "Ru", "Ru", "Ru", "Ru", "Ru", "Ru", "Ru", "Ru", "Ru", "Ru", "Ru", "Ru", "Ru", "Ru", "Ru", "Ru", "Ru", "Ru", "Ru", "Ru", "Ru", "Ru", "Ru", "Ru", "Ru", "Ru", "Ru", "Ru", "Ru", "Ru", "Ru", "Ru", "Ru", "Ru", "Ru", "Ru", "Ru", "Ru", "Ru", "Ru", "Ru", "Ru", "Ru", "Ru", "Ru"], "positions_angstrom": [[-4.333, 5.964, 5.558], [2.415, 5.964, 5.558], [-11.081, 5.964, 5.558], [-8.524, 5.843, 5.5], [-1.776, 5.843, 5.5], [-12.07, 12.447, 5.5], [-6.114, 7.992, 5.835], [-2.568, 1.388, 5.835], [-12.862, 7.992, 5.835], [-8.046, 7.885, 6.33], [-1.298, 7.885, 6.33], [-14.794, 7.885, 6.33], [-9.561, 4.795, 6.505], [-2.814, 4.795, 6.505], [-13.107, 11.399, 6.505], [-3.288, 8.4, 6.384], [0.258, 1.796, 6.384], [-10.036, 8.4, 6.384], [-7.716, 10.109, 6.311], [-4.17, 3.505, 6.311], [-14.464, 10.109, 6.311], [-4.747, 7.306, 6.677], [-1.201, 0.702, 6.677], [-11.494, 7.306, 6.677], [-6.141, 3.83, 6.902], [0.606, 3.83, 6.902], [-9.687, 10.434, 6.902], [-8.216, 3.82, 7.237], [-1.468, 3.82, 7.237], [-11.762, 10.424, 7.237], [-6.013, 5.784, 7.54], [0.734, 5.784, 7.54], [-12.761, 5.784, 7.54], [-10.007, 5.909, 7.842], [-3.259, 5.909, 7.842], [-13.553, 12.513, 7.842], [-7.768, 7.702, 8.379], [-1.02, 7.702, 8.379], [-14.516, 7.702, 8.379], [-5.078, 7.808, 8.526], [-1.533, 1.204, 8.526], [-11.826, 7.808, 8.526], [-5.964, 3.157, 8.833], [0.784, 3.157, 8.833], [-9.509, 9.761, 8.833], [-7.978, 3.1, 9.286], [-1.23, 3.1, 9.286], [-11.524, 9.704, 9.286], [-6.377, 6.345, 9.321], [0.371, 6.345, 9.321], [-13.125, 6.345, 9.321], [-6.79, 10.131, 9.45], [-3.245, 3.527, 9.45], [-13.538, 10.131, 9.45], [-7.736, 5.211, 9.581], [-0.989, 5.211, 9.581], [-11.282, 11.815, 9.581], [-8.147, 8.996, 9.715], [-4.593, 2.39, 9.697], [-14.891, 8.996, 9.714], [-9.771, 5.586, 9.832], [-3.028, 5.599, 9.872], [-13.29, 12.185, 9.879], [-5.073, 5.59, 10.299], [1.712, 5.581, 10.23], [-11.808, 5.566, 10.264], [-9.549, 7.502, 10.435], [-2.813, 7.529, 10.48], [-16.248, 7.504, 10.489], [-6.816, 7.646, 10.637], [-0.078, 7.647, 10.626], [-13.572, 7.632, 10.639], [-4.524, 9.534, 11.296], [-0.944, 2.862, 11.329], [-11.222, 9.449, 11.297], [-8.515, 9.516, 11.475], [-4.984, 2.934, 11.442], [-15.315, 9.565, 11.457], [-9.586, 4.979, 11.855], [-2.926, 5.008, 11.917], [-13.11, 11.539, 11.926], [-4.932, 4.839, 12.283], [1.854, 4.877, 12.206], [-11.676, 4.827, 12.211], [-3.208, 8.117, 12.21], [0.293, 1.505, 12.19], [-10.095, 8.052, 12.136], [-6.856, 5.461, 12.794], [-0.15, 5.3, 12.506], [-10.389, 11.866, 12.876], [-4.648, 7.129, 12.731], [2.123, 6.971, 12.535], [-11.423, 6.907, 12.632], [-8.218, 4.149, 12.685], [-1.57, 4.096, 12.72], [-11.918, 10.604, 12.943], [-6.696, 7.518, 12.616], [0.084, 7.387, 12.594], [-13.465, 7.278, 12.593], [-8.693, 7.424, 13.157], [-1.887, 7.333, 13.15], [-15.37, 7.483, 13.207], [-6.119, 9.344, 13.419], [-2.725, 2.634, 13.259], [-12.979, 9.078, 13.222], [-6.495, 3.017, 13.352], [0.098, 2.871, 13.546], [-10.271, 9.42, 13.441], [-13.666, 12.268, 15.268], [-14.324, 15.006, 15.364], [-17.0, 15.635, 15.272], [-19.835, 16.26, 15.326], [-22.598, 16.942, 15.19], [-25.218, 17.613, 15.352], [-27.96, 18.335, 15.084], [-12.471, 16.914, 15.275], [-15.154, 17.591, 15.337], [-17.816, 18.242, 15.308], [-20.537, 18.87, 15.226], [-23.232, 19.638, 15.254], [-25.913, 20.167, 15.298], [-11.708, 14.252, 15.286], [-16.279, 12.904, 15.312], [-15.857, 20.237, 15.268], [-18.583, 20.804, 15.287], [-21.291, 21.572, 15.327], [-23.986, 22.256, 15.391], [-26.802, 22.904, 15.17], [-12.075, 12.714, 17.275], [-12.792, 15.373, 17.343], [-15.546, 16.039, 17.345], [-18.239, 16.698, 17.306], [-20.998, 17.368, 17.292], [-23.654, 18.045, 17.281], [-26.413, 18.679, 17.318], [-10.85, 17.367, 17.272], [-13.559, 18.021, 17.332], [-16.287, 18.689, 17.329], [-19.01, 19.316, 17.285], [-21.702, 19.991, 17.283], [-24.424, 20.66, 17.313], [-27.153, 21.314, 17.298], [-14.785, 13.393, 17.303], [-17.505, 14.053, 17.285], [-20.239, 14.713, 17.299], [-22.945, 15.363, 17.319], [-22.44, 22.654, 17.35], [-25.211, 23.338, 17.294], [-13.629, 12.296, 19.387], [-14.373, 14.937, 19.387], [-17.089, 15.598, 19.387], [-19.806, 16.258, 19.387], [-22.522, 16.919, 19.387], [-25.238, 17.579, 19.387], [-27.954, 18.239, 19.387], [-12.4, 16.919, 19.387], [-15.116, 17.579, 19.387], [-17.833, 18.239, 19.387], [-20.549, 18.9, 19.387], [-23.265, 19.56, 19.387], [-25.982, 20.221, 19.387], [-11.657, 14.277, 19.387], [-16.346, 12.956, 19.387], [-15.86, 20.221, 19.387], [-18.576, 20.881, 19.387], [-21.293, 21.541, 19.387], [-24.009, 22.202, 19.387], [-26.725, 22.862, 19.387], [-12.066, 12.736, 21.515], [-12.81, 15.378, 21.515], [-15.526, 16.038, 21.515], [-18.243, 16.698, 21.515], [-20.959, 17.359, 21.515], [-23.675, 18.019, 21.515], [-26.392, 18.68, 21.515], [-10.837, 17.359, 21.515], [-13.554, 18.019, 21.515], [-16.27, 18.68, 21.515], [-18.986, 19.34, 21.515], [-21.702, 20.0, 21.515], [-24.419, 20.661, 21.515], [-27.135, 21.321, 21.515], [-14.783, 13.396, 21.515], [-17.499, 14.057, 21.515], [-20.215, 14.717, 21.515], [-22.932, 15.378, 21.515], [-22.446, 22.642, 21.515], [-25.162, 23.302, 21.515]]}, "run_times": ["search of a film's placings with PET-MAD (188 atoms): 270 s on 16 vCPUs (AMD EPYC).", "r²SCAN+rVV10 relaxation of a slab, 5 runs (80 to 188 atoms): 85 to 1,401 s each on 16 vCPUs (AMD EPYC, Intel Xeon).", "r²SCAN+rVV10 levels of a slab (188 atoms): 212 s on 16 vCPUs (AMD EPYC)."]}